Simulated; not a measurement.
{"formula": "LuScO2", "space_group": "R-3m", "property": "band gap", "method": {"name": "HSE06, without phonons or spin–orbit coupling", "program": "dft", "known_error": "In our tests HSE06 closed several narrow gaps, of up to 0.3 eV, and an optical one of 0.75 eV. A zero can also be false where the real crystal has a lower symmetry."}, "notes": ["The calculation keeps the crystal's symmetry, so it could miss a gap that needs orbitals or charges to order, or atoms to pair."], "caution": "The crystal's structure or ground state is in some doubt; see the notes after the results.", "values": {"band_gap_eV": 0.0}, "structure": {"cell": {"a": 3.466, "c": 18.294}, "sites": [["Lu", "3a", 0, 0, 0], ["Sc", "3b", 0, 0, 0.5], ["O", "6c", 0, 0, 0.3894]], "relaxed_in": "r²SCAN", "starting_structure": "a calculated one from the Alexandria database"}, "ground_state": {"method": "r²SCAN", "program": "dft", "energy_above_hull_meV_per_atom": 79, "band_gap_eV": 0.0, "magnetic_order": "none"}, "notes_on_the_results": {"notes": ["The valence and conduction bands overlap, by at least 0.11 eV.", "The remaining notes are on the crystal's structure and ground state.", "The ground state's bands, in r²SCAN, touch or overlap only slightly, and that functional can close a real gap."]}, "run_times": {"this_property": ["HSE06 single point with band energies (4 atoms, 256 k-points, bands at 6 k-points): 77 s on 16 vCPUs (AMD EPYC)."]}}